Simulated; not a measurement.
{"formula": "C24H20O4PRe", "space_group": "I-4", "property": "spin–orbit splittings at the band edges", "method": {"name": "r²SCAN with spin–orbit coupling", "program": "dft", "known_error": "In our tests on 11 semiconductors with no atom heavier than tellurium, r²SCAN's split-off energies were typically 5% under the measured ones (in Carrier and Wei, arXiv:cond-mat/0403409), while its gaps are usually too narrow, and its spin splittings have had only one test against measurement (Sakano et al., arXiv:1205.3005)."}, "notes": ["The bands, and so the gap, were made self-consistent with spin–orbit coupling, with no atom moved.", "Coordinates of k are in the reciprocal axes of the conventional cell.", "The remaining notes are on the crystal's structure and ground state.", "In a crystal of molecules, the gap in r²SCAN+rVV10 was typically 35 to 45% narrower than by G₀W₀ in our tests."], "caution": "The crystal's structure or ground state is in some doubt; see the notes after the results.", "values": {"r²SCAN_gap_without_the_coupling_eV": 4.13, "r²SCAN_gap_with_the_coupling_eV": 4.13, "valence_top_at": "near k = (0.17, 0.33, 0)", "conduction_bottom_at": "near k = (0.08, 0, 0.58)", "valence_spin_splitting_meV": 3, "conduction_spin_splitting_meV": 0}, "structure": {"cell": {"a": 12.287, "c": 6.788}, "sites": [["Re", "2a", 0, 0, 0], ["H", "8g", 0.0107, 0.261, 0.2963], ["H", "8g", 0.0324, 0.6661, 0.9554], ["H", "8g", 0.0836, 0.8623, 0.523], ["H", "8g", 0.0942, 0.2357, 0.7388], ["H", "8g", 0.2209, 0.7916, 0.7556], ["C", "8g", 0.0481, 0.7058, 0.3985], ["C", "8g", 0.054, 0.3519, 0.962], ["C", "8g", 0.0708, 0.5945, 0.4052], ["C", "8g", 0.1025, 0.7762, 0.5251], ["C", "8g", 0.1254, 0.2967, 0.8392], ["C", "8g", 0.18, 0.7363, 0.6558], ["P", "2c", 0, 0.5, 0.25], ["O", "8g", 0.1054, 0.9552, 0.852]], "relaxed_in": "r²SCAN+rVV10", "starting_structure": "a measured one from the Crystallography Open Database"}, "ground_state": {"method": "r²SCAN+rVV10", "program": "dft", "energy_above_hull_meV_per_atom": 208, "magnetic_order": "none"}, "notes_on_the_results": {"notes": ["Without the coupling, neither edge is a threefold level that lies clear of the other bands, so no split-off energy is given.", "Spins at the valence edge: the band's two branches lie 2.6 meV apart. The edge lies 0.191 Å⁻¹ from Γ, where time reversal makes them meet, and 30 meV higher than the band there. That is more than the splitting, so the edge has been moved by something else, and no linear coefficient describes it.", "Spins at the conduction edge: the band's two branches lie within 1 meV of each other. The edge is a valley away from the k-points at which time reversal makes them meet, so it has no linear coefficient.", "The remaining notes are on the crystal's structure and ground state.", "The crystal's relaxation moved far from the starting structure."]}, "run_times": {"this_property": ["r²SCAN single point (50 atoms, 24 k-points): 30 s on 4 vCPUs (Intel Xeon).", "r²SCAN single point (50 atoms, 81 k-points): 20 s on 16 vCPUs (Intel Xeon).", "r²SCAN single point with band energies, 2 runs (50 atoms, 24 k-points): 16 s (bands at 40 k-points) and 26 s (bands at 28 k-points) on 16 vCPUs.", "r²SCAN+SOC single point with band energies (50 atoms, 24 k-points, with a search for the band edges over many further k-points): 3.2 min on 16 vCPUs (Intel Xeon).", "Together these used 70 vCPU-minutes."]}}